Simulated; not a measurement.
{"formula": "Bi2CuIrO8", "space_group": "Cmmm", "property": "Bader charges", "method": {"name": "r²SCAN+U (U = 3 eV on Cu), with Bader's analysis of the density", "program": "our DFT code", "known_error": "In our tests on over 100 crystals, our DFT code's and VASP's mean charges of an element differed by 0.01 e in the median, and by about 0.3 e at most, in perchlorates, where our DFT code's match a calculation with all the electrons."}, "notes": ["Sites are numbered by element in the order of the structure's list, and are given only where an element's atoms differ by 0.05 e or more.", "A Bader charge is not an oxidation state: in a salt it's usually smaller, and in an alloy it also counts how the atoms share the space.", "Our own script averages the atoms' charges, and gives any maximum of the density on a bond between two like atoms of a non-metal or metalloid to those atoms.", "Electrons between the atoms, as in an electride, count as an atom's unless the density has a maximum there.", "The values leave out spin–orbit coupling.", "The remaining notes are on the crystal's structure and ground state.", "The magnetic orders were compared without spin–orbit coupling, which is strong on Ir, and can change which is lowest.", "r²SCAN+U can choose the wrong magnetic order, or give one to a crystal that really has none."], "caution": "The crystal's structure or ground state is in some doubt; see the notes after the results.", "values": {"mean_charges_e": {"Bi": 2.45, "Cu": 1.27, "Ir": 2.07, "O": -1.03}, "charges_of_unlike_sites_e": {"O1": -1.09, "O2": -1.03, "O3": -1.0}, "mean_basin_volumes_Å3": {"Bi": 13.9, "Cu": 9.6, "Ir": 11.7, "O": 12.4}}, "structure": {"cell": {"a": 6.562, "b": 6.659, "c": 6.803}, "sites": [["Bi", "4k", 0, 0, 0.2449], ["Cu", "2b", 0.5, 0, 0], ["Ir", "2c", 0.5, 0, 0.5], ["O", "4g", 0.2065, 0, 0], ["O", "4h", 0.2087, 0, 0.5], ["O", "8n", 0, 0.3187, 0.2687]], "relaxed_in": "r²SCAN+U (U = 3 eV on Cu)", "starting_structure": "a calculated one from the Alexandria database"}, "ground_state": {"method": "r²SCAN+U", "program": "our DFT code", "energy_above_hull_meV_per_atom": 68, "magnetic_order": "ferromagnetic", "kind_of_order_is_decided_in_this_method": false}, "notes_on_the_results": {"notes": ["The remaining notes are on the crystal's structure and ground state.", "The crystal's relaxation began in space group P-1 with 12 atoms in the primitive cell, and ended within 0.03 Å of the higher symmetry of space group Cmmm.", "The magnetic order is undecided, since the lowest states are too close to rank with confidence.", "The crystal comes out as a metal with its U, which suits insulators: a U favours moments, and an order of charges or orbitals that would open a gap can be missed."]}, "run_times": {"this_property": ["Our DFT code, r²SCAN+U single point with Bader charges (12 atoms, 640 k-points, spin-polarised): 36 s on 16 vCPUs (AMD EPYC)."]}}